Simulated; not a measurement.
{"formula": "Cd2TeSe", "space_group": "P-4m2", "property": "self-trapping of a carrier as a small polaron", "of": {"carrier": "hole"}, "method": {"name": "r²SCAN+rVV10 supercell at one k-point, searched from several distortions in PBEsol, with the carrier's self-interaction avoided by taking its energy from an orbital of the distorted, neutral cell and its forces from a run with a twentieth of it", "program": "VASP 6.6.1, with our DFT code for the permittivities", "known_error": "In 34 cases in oxides and halides, of which only three were free holes, it agreed with measurement on whether a carrier traps itself."}, "notes": ["The values leave out spin–orbit coupling.", "The remaining notes are on the crystal's structure and ground state.", "Without spin–orbit coupling, a narrow gap in r²SCAN+rVV10 of a compound of Sb, Te, Hg or Tl can be too wide as well as too narrow.", "With spin–orbit coupling a gap in r²SCAN+rVV10 is usually too narrow, so it needn't be nearer the real one than the gap without."], "caution": "Some of these results are doubtful; see the notes after them.", "values": {"trapping_energy_eV": 0.0}, "structure": {"cell": {"a": 4.47, "c": 6.284}, "sites": [["Cd", "2g", 0, 0.5, 0.2679], ["Te", "1a", 0, 0, 0], ["Se", "1c", 0.5, 0.5, 0.5]], "relaxed_in": "r²SCAN+rVV10", "starting_structure": "a calculated one from the Materials Project"}, "ground_state": {"method": "r²SCAN+rVV10", "program": "our DFT code", "energy_above_hull_meV_per_atom": 15, "magnetic_order": "none"}, "notes_on_the_results": {"notes": ["The supercell has 48 atoms, and its images lie 11.8 Å apart. In that cell, at one mean-value k-point, away from Γ, VASP relaxed three starting distortions with PBEsol, in which none bound the hole, and then the likeliest of them with r²SCAN+rVV10. In r²SCAN+rVV10, at that k-point, the undistorted cell's highest filled orbital is 56% on Te, 26% on Se and 18% on Cd, counting only what lies within spheres about the atoms.", "No self-trapped hole was found. From the likeliest starting structure it spread too far to count as localised in both functionals, even when the forces that it exerts on the atoms were artificially increased. So the trapping energy is given as 0. A large polaron, wider than the cell, isn't ruled out.", "A starting distortion around a single atom was calculated for Te and Se, and for no other element. The valence-band top is mixed with Cd's 4d levels, which r²SCAN+rVV10 puts too high. That favours a free hole, so a hole that would trap itself may have been missed."]}, "run_times": {"this_property": ["Our DFT code, r²SCAN single point, 2 runs (4 atoms): 7 s (72 k-points) and 9 s (294 k-points) on 4 vCPUs (AMD EPYC).", "Our DFT code, r²SCAN single point with band energies, 2 runs (4 atoms, 245 k-points): 7 s (bands at 3 k-points) and 16 s (bands at 100 k-points) on 4 vCPUs (AMD EPYC).", "Our DFT code, r²SCAN DFPT Γ-point phonons, permittivity and Born charges with their ground state (4 atoms, 245 k-points, 1,296-point k-mesh for the density and further k-points of its own for the field's response): 25 s on 16 vCPUs (AMD EPYC)."]}}